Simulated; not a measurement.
{"formula": "Zn3(AsO4)2·8H2O", "space_group": "C2/m", "property": "shifts of the vibrations at Γ with pressure", "method": {"name": "harmonic modes at Γ, from force constants by displacements in r²SCAN+rVV10, in cells with 2% less and more volume, with the shape and atoms relaxed", "program": "The DFT code, with our own scripts for the modes and their slopes", "known_error": "In our tests on 14 insulators without moments, half of 62 measured slopes, all under 10 cm⁻¹ per GPa, were met within 0.4, and nine in ten within 1.1."}, "notes": ["A Grüneisen parameter is −d ln ν/d ln V, and a slope is that times the frequency over the bulk modulus, both at zero pressure and 0 K.", "In our tests, two codes' Grüneisen parameters differed by up to 0.15 for lines above 170 cm⁻¹, and mostly by up to 0.4 for those from 90 to 150, and none under 90 was compared. For a line near 90 cm⁻¹ that pressure softens fast, they were −5.9 and −4.4.", "Polar modes are taken at their transverse frequencies.", "The cell's angles change too, so the axes' changes needn't add up to the volume's.", "The remaining notes are on the crystal's structure and ground state.", "The gap in r²SCAN+rVV10 is typically 20 to 30% too narrow, by our tests."], "caution": "The crystal's structure or ground state is in some doubt; see the notes after the results.", "values": {"highest_mode_slope_cm-1_per_GPa": -21.3, "highest_mode_gruneisen_parameter": -0.29, "least_gruneisen_parameter_of_modes_from_50_cm-1": -0.36, "modes": [{"frequency_cm-1": 74, "symmetry": "Bg", "allowed_in": "Raman", "gruneisen_parameter": 1.8, "slope_cm-1_per_GPa": 2.9, "kinetic_energy_and_motion": "O 53%, As 31%"}, {"frequency_cm-1": 102, "symmetry": "Au", "allowed_in": "infrared", "gruneisen_parameter": 0.6, "slope_cm-1_per_GPa": 1.3, "kinetic_energy_and_motion": "Zn 68%, O 28%"}, {"frequency_cm-1": 106, "symmetry": "Bu", "allowed_in": "infrared", "gruneisen_parameter": 0.6, "slope_cm-1_per_GPa": 1.4, "kinetic_energy_and_motion": "Zn 63%, O 31%"}, {"frequency_cm-1": 109, "symmetry": "Ag", "allowed_in": "Raman", "gruneisen_parameter": 0.7, "slope_cm-1_per_GPa": 1.7, "kinetic_energy_and_motion": "O 55%, As 43%; shifts AsO₄ groups"}, {"frequency_cm-1": 113, "symmetry": "Bg", "allowed_in": "Raman", "gruneisen_parameter": 1.0, "slope_cm-1_per_GPa": 2.4, "kinetic_energy_and_motion": "Zn 72%, O 25%"}, {"frequency_cm-1": 127, "symmetry": "Bg", "allowed_in": "Raman", "gruneisen_parameter": 1.3, "slope_cm-1_per_GPa": 3.6, "kinetic_energy_and_motion": "Zn 76%, O 20%"}, {"frequency_cm-1": 144, "symmetry": "Bu", "allowed_in": "infrared", "gruneisen_parameter": 0.7, "slope_cm-1_per_GPa": 2.1, "kinetic_energy_and_motion": "O 53%, Zn 38%; shifts H₂O groups"}, {"frequency_cm-1": 147, "symmetry": "Ag", "allowed_in": "Raman", "gruneisen_parameter": 0.4, "slope_cm-1_per_GPa": 1.3, "kinetic_energy_and_motion": "O 42%, Zn 30%, As 26%"}, {"frequency_cm-1": 151, "symmetry": "Au", "allowed_in": "infrared", "gruneisen_parameter": 0.1, "slope_cm-1_per_GPa": 0.4, "kinetic_energy_and_motion": "Zn 49%, O 36%"}, {"frequency_cm-1": 166, "symmetry": "Bu", "allowed_in": "infrared", "gruneisen_parameter": 0.7, "slope_cm-1_per_GPa": 2.4, "kinetic_energy_and_motion": "Zn 48%, O 46%"}, {"frequency_cm-1": 166, "symmetry": "Bg", "allowed_in": "Raman", "gruneisen_parameter": 1.0, "slope_cm-1_per_GPa": 3.5, "kinetic_energy_and_motion": "O 70%, As 20%; shifts H₂O groups"}, {"frequency_cm-1": 167, "symmetry": "Au", "allowed_in": "infrared", "gruneisen_parameter": 0.5, "slope_cm-1_per_GPa": 1.7, "kinetic_energy_and_motion": "O 89%; shifts H₂O groups"}, {"frequency_cm-1": 174, "symmetry": "Ag", "allowed_in": "Raman", "gruneisen_parameter": 0.56, "slope_cm-1_per_GPa": 2.1, "kinetic_energy_and_motion": "O 72%"}, {"frequency_cm-1": 180, "symmetry": "Bu", "allowed_in": "infrared", "gruneisen_parameter": 1.68, "slope_cm-1_per_GPa": 6.4, "kinetic_energy_and_motion": "O 73%"}, {"frequency_cm-1": 183, "symmetry": "Ag", "allowed_in": "Raman", "gruneisen_parameter": 1.1, "slope_cm-1_per_GPa": 4.3, "kinetic_energy_and_motion": "O 88%; shifts H₂O groups"}, {"frequency_cm-1": 188, "symmetry": "Au", "allowed_in": "infrared", "gruneisen_parameter": 0.92, "slope_cm-1_per_GPa": 3.7, "kinetic_energy_and_motion": "O 64%, Zn 20%"}, {"frequency_cm-1": 191, "symmetry": "Bu", "allowed_in": "infrared", "gruneisen_parameter": 1.02, "slope_cm-1_per_GPa": 4.1, "kinetic_energy_and_motion": "Zn 66%, O 17%, As 16%"}, {"frequency_cm-1": 196, "symmetry": "Bg", "allowed_in": "Raman", "gruneisen_parameter": 1.63, "slope_cm-1_per_GPa": 6.8, "kinetic_energy_and_motion": "O 88%; shifts H₂O groups"}, {"frequency_cm-1": 205, "symmetry": "Bg", "allowed_in": "Raman", "gruneisen_parameter": 1.95, "slope_cm-1_per_GPa": 8.5, "kinetic_energy_and_motion": "O 84%; shifts H₂O groups"}, {"frequency_cm-1": 209, "symmetry": "Bu", "allowed_in": "infrared", "gruneisen_parameter": 0.8, "slope_cm-1_per_GPa": 3.5, "kinetic_energy_and_motion": "O 58%, Zn 23%, As 16%"}, {"frequency_cm-1": 210, "symmetry": "Au", "allowed_in": "infrared", "gruneisen_parameter": 1.11, "slope_cm-1_per_GPa": 5.0, "kinetic_energy_and_motion": "O 80%; shifts H₂O groups"}, {"frequency_cm-1": 215, "symmetry": "Ag", "allowed_in": "Raman", "gruneisen_parameter": 1.01, "slope_cm-1_per_GPa": 4.6, "kinetic_energy_and_motion": "O 60%, Zn 29%"}, {"frequency_cm-1": 220, "symmetry": "Bg", "allowed_in": "Raman", "gruneisen_parameter": 1.73, "slope_cm-1_per_GPa": 8.1, "kinetic_energy_and_motion": "O 87%; shifts H₂O groups"}, {"frequency_cm-1": 231, "symmetry": "Ag", "allowed_in": "Raman", "gruneisen_parameter": 1.4, "slope_cm-1_per_GPa": 6.9, "kinetic_energy_and_motion": "O 60%, As 25%"}, {"frequency_cm-1": 231, "symmetry": "Bg", "allowed_in": "Raman", "gruneisen_parameter": 1.25, "slope_cm-1_per_GPa": 6.2, "kinetic_energy_and_motion": "O 89%; shifts H₂O groups"}, {"frequency_cm-1": 234, "symmetry": "Bu", "allowed_in": "infrared", "gruneisen_parameter": 0.6, "slope_cm-1_per_GPa": 3.0, "kinetic_energy_and_motion": "O 53%, Zn 39%"}, {"frequency_cm-1": 239, "symmetry": "Au", "allowed_in": "infrared", "gruneisen_parameter": 1.9, "slope_cm-1_per_GPa": 9.7, "kinetic_energy_and_motion": "O 89%; shifts H₂O groups"}, {"frequency_cm-1": 252, "symmetry": "Au", "allowed_in": "infrared", "gruneisen_parameter": 1.73, "slope_cm-1_per_GPa": 9.3, "kinetic_energy_and_motion": "O 92%"}, {"frequency_cm-1": 258, "symmetry": "Ag", "allowed_in": "Raman", "gruneisen_parameter": 0.94, "slope_cm-1_per_GPa": 5.2, "kinetic_energy_and_motion": "O 84%; shifts H₂O groups"}, {"frequency_cm-1": 261, "symmetry": "Bg", "allowed_in": "Raman", "gruneisen_parameter": 1.29, "slope_cm-1_per_GPa": 7.1, "kinetic_energy_and_motion": "O 91%; turns AsO₄ groups"}, {"frequency_cm-1": 267, "symmetry": "Bu", "allowed_in": "infrared", "gruneisen_parameter": 1.16, "slope_cm-1_per_GPa": 6.6, "kinetic_energy_and_motion": "O 74%, As 17%; shifts H₂O groups"}, {"frequency_cm-1": 276, "symmetry": "Au", "allowed_in": "infrared", "gruneisen_parameter": 0.86, "slope_cm-1_per_GPa": 5.0, "kinetic_energy_and_motion": "O 91%"}, {"frequency_cm-1": 283, "symmetry": "Bu", "allowed_in": "infrared", "gruneisen_parameter": 1.65, "slope_cm-1_per_GPa": 9.9, "kinetic_energy_and_motion": "O 87%; shifts H₂O groups"}, {"frequency_cm-1": 289, "symmetry": "Ag", "allowed_in": "Raman", "gruneisen_parameter": 1.32, "slope_cm-1_per_GPa": 8.1, "kinetic_energy_and_motion": "O 87%; shifts H₂O groups"}, {"frequency_cm-1": 296, "symmetry": "Bg", "allowed_in": "Raman", "gruneisen_parameter": 1.72, "slope_cm-1_per_GPa": 10.8, "kinetic_energy_and_motion": "O 85%; shifts H₂O groups"}, {"frequency_cm-1": 297, "symmetry": "Bu", "allowed_in": "infrared", "gruneisen_parameter": 1.19, "slope_cm-1_per_GPa": 7.5, "kinetic_energy_and_motion": "O 71%, Zn 19%; shifts H₂O groups"}, {"frequency_cm-1": 318, "symmetry": "Ag", "allowed_in": "Raman", "gruneisen_parameter": 1.37, "slope_cm-1_per_GPa": 9.3, "kinetic_energy_and_motion": "O 88%; shifts H₂O groups"}, {"frequency_cm-1": 325, "symmetry": "Au", "allowed_in": "infrared", "gruneisen_parameter": 1.28, "slope_cm-1_per_GPa": 8.9, "kinetic_energy_and_motion": "O 82%; shifts H₂O groups"}, {"frequency_cm-1": 329, "symmetry": "Bu", "allowed_in": "infrared", "gruneisen_parameter": 1.03, "slope_cm-1_per_GPa": 7.2, "kinetic_energy_and_motion": "O 75%"}, {"frequency_cm-1": 341, "symmetry": "Bg", "allowed_in": "Raman", "gruneisen_parameter": 1.09, "slope_cm-1_per_GPa": 7.9, "kinetic_energy_and_motion": "O 87%; stretches Zn–O"}, {"frequency_cm-1": 347, "symmetry": "Ag", "allowed_in": "Raman", "gruneisen_parameter": 0.44, "slope_cm-1_per_GPa": 3.3, "kinetic_energy_and_motion": "O 73%, As 17%; stretches Zn–O"}, {"frequency_cm-1": 358, "symmetry": "Au", "allowed_in": "infrared", "gruneisen_parameter": 0.86, "slope_cm-1_per_GPa": 6.6, "kinetic_energy_and_motion": "O 86%; shifts H₂O groups"}, {"frequency_cm-1": 378, "symmetry": "Bu", "allowed_in": "infrared", "gruneisen_parameter": 0.76, "slope_cm-1_per_GPa": 6.1, "kinetic_energy_and_motion": "O 78%; bends AsO₄ groups"}, {"frequency_cm-1": 382, "symmetry": "Ag", "allowed_in": "Raman", "gruneisen_parameter": 0.65, "slope_cm-1_per_GPa": 5.3, "kinetic_energy_and_motion": "O 85%"}, {"frequency_cm-1": 397, "symmetry": "Bg", "allowed_in": "Raman", "gruneisen_parameter": 0.88, "slope_cm-1_per_GPa": 7.5, "kinetic_energy_and_motion": "O 92%; bends AsO₄ groups"}, {"frequency_cm-1": 407, "symmetry": "Bu", "allowed_in": "infrared", "gruneisen_parameter": 0.58, "slope_cm-1_per_GPa": 5.0, "kinetic_energy_and_motion": "O 85%; bends AsO₄ groups"}, {"frequency_cm-1": 409, "symmetry": "Au", "allowed_in": "infrared", "gruneisen_parameter": 0.45, "slope_cm-1_per_GPa": 3.9, "kinetic_energy_and_motion": "O 83%; bends AsO₄ groups"}, {"frequency_cm-1": 438, "symmetry": "Ag", "allowed_in": "Raman", "gruneisen_parameter": 0.59, "slope_cm-1_per_GPa": 5.5, "kinetic_energy_and_motion": "O 87%; bends AsO₄ groups"}, {"frequency_cm-1": 442, "symmetry": "Bg", "allowed_in": "Raman", "gruneisen_parameter": 0.46, "slope_cm-1_per_GPa": 4.3, "kinetic_energy_and_motion": "O 84%; bends AsO₄ groups"}, {"frequency_cm-1": 451, "symmetry": "Bu", "allowed_in": "infrared", "gruneisen_parameter": 0.69, "slope_cm-1_per_GPa": 6.6, "kinetic_energy_and_motion": "O 85%; bends AsO₄ groups"}, {"frequency_cm-1": 455, "symmetry": "Ag", "allowed_in": "Raman", "gruneisen_parameter": 0.61, "slope_cm-1_per_GPa": 5.9, "kinetic_energy_and_motion": "O 90%; bends AsO₄ groups"}, {"frequency_cm-1": 461, "symmetry": "Au", "allowed_in": "infrared", "gruneisen_parameter": 0.39, "slope_cm-1_per_GPa": 3.8, "kinetic_energy_and_motion": "O 92%; bends AsO₄ groups"}, {"frequency_cm-1": 600, "symmetry": "Bu", "allowed_in": "infrared", "gruneisen_parameter": 0.43, "slope_cm-1_per_GPa": 5.5, "kinetic_energy_and_motion": "H 96%; turns H₂O groups"}, {"frequency_cm-1": 645, "symmetry": "Au", "allowed_in": "infrared", "gruneisen_parameter": 0.15, "slope_cm-1_per_GPa": 2.1, "kinetic_energy_and_motion": "H 94%; turns H₂O groups"}, {"frequency_cm-1": 653, "symmetry": "Ag", "allowed_in": "Raman", "gruneisen_parameter": 0.67, "slope_cm-1_per_GPa": 9.4, "kinetic_energy_and_motion": "H 94%; turns H₂O groups"}, {"frequency_cm-1": 654, "symmetry": "Bg", "allowed_in": "Raman", "gruneisen_parameter": 0.68, "slope_cm-1_per_GPa": 9.5, "kinetic_energy_and_motion": "H 96%; turns H₂O groups"}, {"frequency_cm-1": 665, "symmetry": "Bg", "allowed_in": "Raman", "gruneisen_parameter": 0.7, "slope_cm-1_per_GPa": 9.9, "kinetic_energy_and_motion": "H 93%; turns H₂O groups"}, {"frequency_cm-1": 672, "symmetry": "Bu", "allowed_in": "infrared", "gruneisen_parameter": 0.77, "slope_cm-1_per_GPa": 11.1, "kinetic_energy_and_motion": "H 90%; turns H₂O groups"}, {"frequency_cm-1": 696, "symmetry": "Au", "allowed_in": "infrared", "gruneisen_parameter": 0.72, "slope_cm-1_per_GPa": 10.6, "kinetic_energy_and_motion": "H 94%; turns H₂O groups"}, {"frequency_cm-1": 720, "symmetry": "Ag", "allowed_in": "Raman", "gruneisen_parameter": 0.51, "slope_cm-1_per_GPa": 7.8, "kinetic_energy_and_motion": "H 90%; turns H₂O groups"}, {"frequency_cm-1": 729, "symmetry": "Bu", "allowed_in": "infrared", "gruneisen_parameter": 0.74, "slope_cm-1_per_GPa": 11.5, "kinetic_energy_and_motion": "H 74%, O 24%; turns H₂O groups"}, {"frequency_cm-1": 730, "symmetry": "Bg", "allowed_in": "Raman", "gruneisen_parameter": 0.85, "slope_cm-1_per_GPa": 13.3, "kinetic_energy_and_motion": "H 93%; turns H₂O groups"}, {"frequency_cm-1": 753, "symmetry": "Au", "allowed_in": "infrared", "gruneisen_parameter": 0.35, "slope_cm-1_per_GPa": 5.6, "kinetic_energy_and_motion": "H 66%, O 29%; turns H₂O groups"}, {"frequency_cm-1": 757, "symmetry": "Ag", "allowed_in": "Raman", "gruneisen_parameter": 0.31, "slope_cm-1_per_GPa": 5.0, "kinetic_energy_and_motion": "O 54%, H 33%; stretches As–O antisymmetrically"}, {"frequency_cm-1": 763, "symmetry": "Bu", "allowed_in": "infrared", "gruneisen_parameter": 0.39, "slope_cm-1_per_GPa": 6.3, "kinetic_energy_and_motion": "O 74%; stretches As–O antisymmetrically"}, {"frequency_cm-1": 786, "symmetry": "Ag", "allowed_in": "Raman", "gruneisen_parameter": 0.25, "slope_cm-1_per_GPa": 4.2, "kinetic_energy_and_motion": "O 79%; stretches As–O"}, {"frequency_cm-1": 788, "symmetry": "Bu", "allowed_in": "infrared", "gruneisen_parameter": 0.35, "slope_cm-1_per_GPa": 5.9, "kinetic_energy_and_motion": "O 75%; stretches As–O antisymmetrically"}, {"frequency_cm-1": 801, "symmetry": "Bg", "allowed_in": "Raman", "gruneisen_parameter": 0.31, "slope_cm-1_per_GPa": 5.2, "kinetic_energy_and_motion": "O 65%, H 20%, As 16%; stretches As–O antisymmetrically"}, {"frequency_cm-1": 821, "symmetry": "Ag", "allowed_in": "Raman", "gruneisen_parameter": 0.47, "slope_cm-1_per_GPa": 8.2, "kinetic_energy_and_motion": "H 55%, O 41%; turns H₂O groups"}, {"frequency_cm-1": 821, "symmetry": "Bu", "allowed_in": "infrared", "gruneisen_parameter": 0.38, "slope_cm-1_per_GPa": 6.7, "kinetic_energy_and_motion": "O 87%; stretches As–O"}, {"frequency_cm-1": 829, "symmetry": "Bg", "allowed_in": "Raman", "gruneisen_parameter": 0.66, "slope_cm-1_per_GPa": 11.6, "kinetic_energy_and_motion": "H 82%; turns H₂O groups"}, {"frequency_cm-1": 835, "symmetry": "Bu", "allowed_in": "infrared", "gruneisen_parameter": 0.84, "slope_cm-1_per_GPa": 14.8, "kinetic_energy_and_motion": "H 90%; turns H₂O groups"}, {"frequency_cm-1": 836, "symmetry": "Au", "allowed_in": "infrared", "gruneisen_parameter": 0.31, "slope_cm-1_per_GPa": 5.5, "kinetic_energy_and_motion": "O 55%, H 30%; stretches As–O antisymmetrically"}, {"frequency_cm-1": 857, "symmetry": "Ag", "allowed_in": "Raman", "gruneisen_parameter": 0.44, "slope_cm-1_per_GPa": 7.9, "kinetic_energy_and_motion": "O 83%; stretches As–O"}, {"frequency_cm-1": 867, "symmetry": "Au", "allowed_in": "infrared", "gruneisen_parameter": 0.48, "slope_cm-1_per_GPa": 8.9, "kinetic_energy_and_motion": "H 91%; turns H₂O groups"}, {"frequency_cm-1": 896, "symmetry": "Bg", "allowed_in": "Raman", "gruneisen_parameter": 0.63, "slope_cm-1_per_GPa": 12.0, "kinetic_energy_and_motion": "H 91%; turns H₂O groups"}, {"frequency_cm-1": 901, "symmetry": "Ag", "allowed_in": "Raman", "gruneisen_parameter": 0.55, "slope_cm-1_per_GPa": 10.5, "kinetic_energy_and_motion": "H 91%; turns H₂O groups"}, {"frequency_cm-1": 910, "symmetry": "Au", "allowed_in": "infrared", "gruneisen_parameter": 0.38, "slope_cm-1_per_GPa": 7.3, "kinetic_energy_and_motion": "H 94%; turns H₂O groups"}, {"frequency_cm-1": 940, "symmetry": "Au", "allowed_in": "infrared", "gruneisen_parameter": 0.5, "slope_cm-1_per_GPa": 10.0, "kinetic_energy_and_motion": "H 94%; turns H₂O groups"}, {"frequency_cm-1": 945, "symmetry": "Bg", "allowed_in": "Raman", "gruneisen_parameter": 0.21, "slope_cm-1_per_GPa": 4.3, "kinetic_energy_and_motion": "H 93%; turns H₂O groups"}, {"frequency_cm-1": 952, "symmetry": "Bu", "allowed_in": "infrared", "gruneisen_parameter": 0.22, "slope_cm-1_per_GPa": 4.4, "kinetic_energy_and_motion": "H 90%; turns H₂O groups"}, {"frequency_cm-1": 987, "symmetry": "Ag", "allowed_in": "Raman", "gruneisen_parameter": 0.3, "slope_cm-1_per_GPa": 6.3, "kinetic_energy_and_motion": "H 92%; turns H₂O groups"}, {"frequency_cm-1": 1007, "symmetry": "Bu", "allowed_in": "infrared", "gruneisen_parameter": 0.51, "slope_cm-1_per_GPa": 10.8, "kinetic_energy_and_motion": "H 95%; turns H₂O groups"}, {"frequency_cm-1": 1036, "symmetry": "Ag", "allowed_in": "Raman", "gruneisen_parameter": 0.58, "slope_cm-1_per_GPa": 12.8, "kinetic_energy_and_motion": "H 96%; turns H₂O groups"}, {"frequency_cm-1": 1605, "symmetry": "Bg", "allowed_in": "Raman", "gruneisen_parameter": 0.04, "slope_cm-1_per_GPa": 1.5, "kinetic_energy_and_motion": "H 94%; bends H₂O groups"}, {"frequency_cm-1": 1609, "symmetry": "Bu", "allowed_in": "infrared", "gruneisen_parameter": 0.04, "slope_cm-1_per_GPa": 1.2, "kinetic_energy_and_motion": "H 94%; bends H₂O groups"}, {"frequency_cm-1": 1646, "symmetry": "Bg", "allowed_in": "Raman", "gruneisen_parameter": -0.07, "slope_cm-1_per_GPa": -2.4, "kinetic_energy_and_motion": "H 94%; bends H₂O groups"}, {"frequency_cm-1": 1662, "symmetry": "Au", "allowed_in": "infrared", "gruneisen_parameter": -0.11, "slope_cm-1_per_GPa": -3.8, "kinetic_energy_and_motion": "H 94%; bends H₂O groups"}, {"frequency_cm-1": 1666, "symmetry": "Bu", "allowed_in": "infrared", "gruneisen_parameter": -0.03, "slope_cm-1_per_GPa": -1.1, "kinetic_energy_and_motion": "H 94%; bends H₂O groups"}, {"frequency_cm-1": 1673, "symmetry": "Ag", "allowed_in": "Raman", "gruneisen_parameter": -0.07, "slope_cm-1_per_GPa": -2.6, "kinetic_energy_and_motion": "H 94%; bends H₂O groups"}, {"frequency_cm-1": 1697, "symmetry": "Au", "allowed_in": "infrared", "gruneisen_parameter": 0.08, "slope_cm-1_per_GPa": 2.8, "kinetic_energy_and_motion": "H 95%; bends H₂O groups"}, {"frequency_cm-1": 1701, "symmetry": "Ag", "allowed_in": "Raman", "gruneisen_parameter": 0.05, "slope_cm-1_per_GPa": 1.8, "kinetic_energy_and_motion": "H 95%; bends H₂O groups"}, {"frequency_cm-1": 3145, "symmetry": "Bg", "allowed_in": "Raman", "gruneisen_parameter": -0.36, "slope_cm-1_per_GPa": -24.0, "kinetic_energy_and_motion": "H 93%; stretches O–H"}, {"frequency_cm-1": 3147, "symmetry": "Au", "allowed_in": "infrared", "gruneisen_parameter": -0.35, "slope_cm-1_per_GPa": -23.3, "kinetic_energy_and_motion": "H 92%; stretches O–H antisymmetrically"}, {"frequency_cm-1": 3167, "symmetry": "Bg", "allowed_in": "Raman", "gruneisen_parameter": -0.22, "slope_cm-1_per_GPa": -14.5, "kinetic_energy_and_motion": "H 94%; stretches O–H"}, {"frequency_cm-1": 3174, "symmetry": "Bu", "allowed_in": "infrared", "gruneisen_parameter": -0.23, "slope_cm-1_per_GPa": -15.8, "kinetic_energy_and_motion": "H 93%; stretches O–H"}, {"frequency_cm-1": 3189, "symmetry": "Au", "allowed_in": "infrared", "gruneisen_parameter": -0.21, "slope_cm-1_per_GPa": -14.0, "kinetic_energy_and_motion": "H 95%; stretches O–H"}, {"frequency_cm-1": 3190, "symmetry": "Ag", "allowed_in": "Raman", "gruneisen_parameter": -0.24, "slope_cm-1_per_GPa": -16.2, "kinetic_energy_and_motion": "H 92%; stretches O–H antisymmetrically"}, {"frequency_cm-1": 3206, "symmetry": "Ag", "allowed_in": "Raman", "gruneisen_parameter": -0.27, "slope_cm-1_per_GPa": -18.2, "kinetic_energy_and_motion": "H 95%; stretches O–H"}, {"frequency_cm-1": 3214, "symmetry": "Bu", "allowed_in": "infrared", "gruneisen_parameter": -0.27, "slope_cm-1_per_GPa": -18.6, "kinetic_energy_and_motion": "H 95%; stretches O–H"}, {"frequency_cm-1": 3366, "symmetry": "Bg", "allowed_in": "Raman", "gruneisen_parameter": -0.14, "slope_cm-1_per_GPa": -9.8, "kinetic_energy_and_motion": "H 95%; stretches O–H"}, {"frequency_cm-1": 3372, "symmetry": "Au", "allowed_in": "infrared", "gruneisen_parameter": -0.13, "slope_cm-1_per_GPa": -9.1, "kinetic_energy_and_motion": "H 95%; stretches O–H"}, {"frequency_cm-1": 3374, "symmetry": "Ag", "allowed_in": "Raman", "gruneisen_parameter": -0.13, "slope_cm-1_per_GPa": -9.4, "kinetic_energy_and_motion": "H 95%; stretches O–H"}, {"frequency_cm-1": 3382, "symmetry": "Bu", "allowed_in": "infrared", "gruneisen_parameter": -0.12, "slope_cm-1_per_GPa": -8.8, "kinetic_energy_and_motion": "H 95%; stretches O–H"}, {"frequency_cm-1": 3476, "symmetry": "Bu", "allowed_in": "infrared", "gruneisen_parameter": -0.29, "slope_cm-1_per_GPa": -21.7, "kinetic_energy_and_motion": "H 93%; stretches O–H"}, {"frequency_cm-1": 3479, "symmetry": "Bg", "allowed_in": "Raman", "gruneisen_parameter": -0.29, "slope_cm-1_per_GPa": -21.6, "kinetic_energy_and_motion": "H 93%; stretches O–H"}, {"frequency_cm-1": 3481, "symmetry": "Au", "allowed_in": "infrared", "gruneisen_parameter": -0.31, "slope_cm-1_per_GPa": -22.8, "kinetic_energy_and_motion": "H 93%; stretches O–H"}, {"frequency_cm-1": 3492, "symmetry": "Ag", "allowed_in": "Raman", "gruneisen_parameter": -0.29, "slope_cm-1_per_GPa": -21.3, "kinetic_energy_and_motion": "H 93%; stretches O–H"}], "bulk_modulus_GPa": 47, "percent_change_of_axes_for_1_percent_of_volume": {"a": 0.26, "b": 0.6, "c": 0.17}}, "structure": {"cell": {"a": 10.18, "b": 13.063, "c": 4.724, "beta": 105.2}, "sites": [["Zn", "2a", 0, 0, 0], ["Zn", "4g", 0, 0.3816, 0], ["H", "8j", 0.0346, 0.2132, 0.2813], ["H", "8j", 0.1224, 0.083, 0.64], ["H", "8j", 0.1261, 0.2965, 0.4869], ["H", "8j", 0.1879, 0.1322, 0.9509], ["As", "4i", 0.315, 0, 0.3742], ["O", "4i", 0.1474, 0, 0.3804], ["O", "4i", 0.4063, 0, 0.7279], ["O", "8j", 0.0992, 0.1176, 0.8077], ["O", "8j", 0.1003, 0.2684, 0.2865], ["O", "8j", 0.159, 0.3895, 0.7901]], "relaxed_in": "r²SCAN+rVV10", "starting_structure": "a measured one from the Crystallography Open Database"}, "ground_state": {"method": "r²SCAN+rVV10", "program": "dft", "energy_above_hull_meV_per_atom": 0, "magnetic_order": "none"}, "notes_on_the_results": {"notes": ["A separate calculation of its harmonic spectrum, by frozen waves, found no imaginary mode at its own wavevectors.", "The remaining notes are on the crystal's structure and ground state.", "Learned potentials relaxed some other structures of this formula and put them higher, and DFT didn't calculate them, so one may still be lower."]}, "run_times": {"this_property": ["r²SCAN+rVV10 relaxation in a fixed cell, 7 runs (37 atoms, 144 k-points): from 19 s (2 steps) to 43 s (7 steps) on 16 vCPUs (AMD EPYC), summing to 3.6 min.", "r²SCAN+rVV10 finite-difference Γ-point phonons with their ground state, 3 runs (37 atoms, 36 k-points): 3.4 to 7.7 min each on 16 vCPUs, summing to 18 min.", "Together these used 5.7 vCPU-hours."]}}